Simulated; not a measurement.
{"material": "amorphous SiO₂/largely crystalline HfO₂ with an oxide layer of 50% P and 50% Zr", "family": "dipole layers between amorphous silica and largely crystalline hafnia", "design": {"dopant": "Zr", "codopant": "P", "share": 50}, "added_cations_1e14_per_cm2": {"P": 3.63, "Zr": 3.63}, "method": "Learned potentials made this structure. NEP89 quenched the two films, and PET-MAD relaxed them, and then, with every mass set to 25 u, melted the middle of the stack at 5000 K, held it at 3200 K for 4.5 ps, cooled it to 1400 K in 9 ps and then to 100 K, and relaxed it. r²SCAN at 500 eV (PAW, Γ point, dipole correction) then relaxed it for up to 12 steps, towards 0.12 eV/Å. Atoms tagged 0 stayed where the potentials put them, and those tagged 2 moved as one body. The undoped stacks' and crystalline oxides' values were calculated beforehand in the DFT code, with the same PAW files. A threshold shift is the vacuum step of a blank, which is the same stack with a layer of HfO₂, less this stack's. In trials with P alone, no chain of bonds joined the silica to the hafnia in 3 of 16 cells. The shift of such a cell is that of two separate faces with the oxide between them, and not of a bonded gate stack.", "check_against_measurements": "This method missed its check: for six elements, differences between mean shifts were 0.32 V off, where 0.25 was allowed and predicting no change gives 0.44. That supports a large change's direction, and not its size. The other quantities are unchecked. No measured shift was compared for P. No measured shift was compared for Zr.", "limits": "There is no silicon channel, gate metal or fixed charge, and the layer was put at the interface by hand. The potentials have no explicit long-range electrostatics. PET-MAD's energies favour large dipoles more than r²SCAN's do, so it probably exaggerates differences between layers. The slab's free faces can set its gap. The melt's height is fixed by an assumed volume for each oxide, which the added thickness mostly repeats.", "note": "This is one small glass. Its step scatters from glass to glass by 0.6 to 1.2 V, depending on the layer, so only the mean of many is a prediction. A state's shares are as the DFT code divides it among the atoms, and another division would give other shares.", "zero_of_the_shifts": "The blank only adds HfO₂ to HfO₂, which should shift nothing, yet its vacuum step lies 0.26 ± 0.05 V from that of the stack with no layer, for an unknown cause. So the zero of these shifts is unsure by about that much, and those from the blank were mostly more negative than the measured ones.", "threshold_shift_of_all_cells_V": {"mean": -0.347, "standard_error": 0.082, "cells": 127, "mean_from_the_stack_with_no_layer": -0.082}, "r2SCAN": {"vacuum_step_hafnia_less_silica_eV": -0.612, "slab_gap_eV": 3.907, "highest_filled_state_shares": {"Si": 0.0, "O": 0.95, "Hf": 0.05, "P": 0.0, "Zr": 0.0}, "lowest_empty_state_shares": {"Si": 0.0, "O": 0.31, "Hf": 0.12, "P": 0.01, "Zr": 0.57}, "threshold_shift_V": -0.988, "largest_force_left_eV_per_angstrom": 0.326, "dopants": {"P": {"effective_coordination_number": 3.97, "oxygen_bond_angstrom": 1.535, "share_of_its_oxygens_on_Si": 0.19, "share_of_its_oxygens_on_Hf": 0.56}, "Zr": {"effective_coordination_number": 5.24, "oxygen_bond_angstrom": 2.087, "share_of_its_oxygens_on_Si": 0.14, "share_of_its_oxygens_on_Hf": 0.62}}, "Si_O_Si_bridges": 45, "oxygens_on_one_Si": 6, "O_O_bonds": 0}, "structure_from_the_learned_potentials": {"cell_angstrom": [10.5, 10.5, 30.0], "elements": "Si Si Si Si O Si O O O O O O O O Si O Si O O O O Si Si O Si O Si Si O Si O Si O O Si O O Si Si O Si O O O Si O Si O O O O O O O O Si O O O Si O O O O O O Si O O O Si O O O O Hf Hf Hf O O Hf O Hf O Hf O O Hf O O Hf Hf O O Hf Hf O O Hf Hf O O O O Hf O O Hf O Hf O O Hf O O O O O O O Hf O O O O Hf Hf O O O O O Hf Hf O O O O O O O O Hf Hf O O P O O O Zr O O O Zr O Zr O Zr O P P P O O O O O O O", "tags": "10110101010010101001100110010000001010010001110011011111001011010101111012222222211112211112212111111122111221212121221211121121221112221212222211111111111111111111111111", "positions_angstrom": [[5.4, 1.162, 11.218], [0.029, 0.477, 6.373], [1.816, 2.403, 12.786], [1.29, 1.289, 10.046], [0.359, 4.674, 5.734], [9.424, 2.808, 11.122], [9.82, 3.483, 7.756], [9.06, 1.382, 11.759], [0.684, 6.24, 7.944], [1.689, 9.778, 14.795], [0.181, 1.954, 5.722], [3.672, 9.9, 8.026], [10.106, 7.707, 10.036], [10.15, 7.222, 5.745], [4.654, 3.848, 9.657], [7.643, 7.976, 5.823], [10.303, 6.239, 9.293], [6.54, 6.491, 7.621], [8.519, 3.264, 5.453], [4.67, 0.078, 10.267], [0.91, 8.263, 12.231], [5.299, 6.483, 8.633], [2.772, 0.63, 7.424], [1.781, 3.965, 12.347], [8.295, 0.033, 11.313], [7.267, 3.893, 7.676], [9.726, 9.904, 8.894], [2.097, 4.991, 11.135], [4.418, 3.445, 8.125], [9.18, 8.419, 6.25], [9.658, 9.838, 5.574], [4.358, 3.107, 6.554], [4.987, 6.878, 5.542], [2.139, 1.494, 8.652], [9.245, 5.34, 13.064], [1.559, 10.446, 6.582], [6.77, 0.381, 11.589], [0.732, 6.16, 6.314], [6.57, 6.749, 6.033], [5.116, 7.993, 9.29], [3.713, 6.039, 6.205], [9.44, 8.628, 7.869], [3.912, 6.239, 7.809], [5.381, 2.615, 10.44], [4.115, 9.271, 9.501], [2.71, 6.377, 11.744], [8.556, 4.02, 8.63], [9.779, 0.637, 7.818], [4.839, 1.462, 12.69], [9.254, 6.645, 12.149], [2.232, 6.563, 5.812], [0.278, 2.55, 10.259], [5.485, 5.268, 9.704], [9.412, 0.936, 15.898], [8.319, 3.241, 10.018], [9.931, 8.008, 11.641], [7.074, 5.351, 5.382], [8.817, 5.601, 8.954], [9.516, 3.98, 12.246], [9.993, 3.36, 6.145], [0.727, 5.379, 10.342], [2.127, 1.411, 11.481], [3.708, 4.437, 5.857], [0.514, 10.324, 9.876], [3.584, 1.677, 6.466], [0.476, 1.917, 13.556], [7.146, 3.866, 6.051], [3.187, 4.208, 10.249], [2.956, 8.719, 10.547], [8.39, 10.139, 9.75], [2.463, 7.971, 11.896], [5.812, 2.971, 5.821], [9.079, 6.987, 16.012], [0.725, 6.532, 24.565], [7.728, 6.532, 24.558], [4.228, 10.413, 23.087], [5.977, 2.578, 24.188], [7.727, 10.415, 23.089], [5.977, 4.048, 22.795], [9.48, 6.577, 22.602], [9.476, 2.577, 24.194], [4.245, 0.028, 20.894], [6.014, 0.891, 20.42], [7.371, 2.602, 17.632], [9.19, 3.701, 17.536], [5.978, 6.576, 22.602], [9.478, 4.048, 22.803], [4.898, 5.938, 17.121], [8.552, 5.509, 18.246], [2.486, 8.096, 20.262], [9.161, 2.019, 20.624], [7.728, 5.163, 23.084], [7.723, 3.725, 24.615], [1.745, 1.368, 19.197], [0.728, 5.165, 23.09], [5.167, 2.91, 17.738], [4.221, 5.192, 20.92], [7.331, 2.617, 20.728], [7.963, 7.41, 17.668], [2.454, 6.183, 20.348], [0.801, 5.239, 21.036], [5.969, 7.724, 17.484], [2.474, 1.328, 22.605], [2.476, 9.301, 22.804], [9.566, 5.78, 20.101], [0.526, 10.34, 20.947], [4.537, 4.148, 16.307], [0.725, 10.415, 23.09], [5.979, 1.325, 22.604], [4.99, 9.773, 16.93], [2.474, 6.579, 22.606], [6.472, 5.749, 15.675], [4.227, 5.164, 23.086], [5.088, 2.599, 19.76], [4.229, 6.53, 24.56], [8.3, 4.02, 15.65], [9.476, 9.3, 22.798], [4.228, 3.723, 24.613], [5.776, 4.865, 18.534], [5.978, 9.297, 22.798], [6.002, 4.318, 20.491], [7.73, 5.241, 20.937], [8.775, 7.643, 19.66], [0.727, 1.283, 24.565], [6.067, 0.183, 18.524], [9.574, 9.543, 19.673], [2.477, 2.577, 24.19], [9.69, 3.659, 19.561], [7.726, 8.974, 24.615], [0.724, 8.975, 24.616], [7.89, 0.04, 20.915], [0.757, 9.299, 18.591], [2.424, 10.077, 20.021], [2.476, 7.828, 24.192], [4.228, 8.972, 24.614], [0.727, 3.725, 24.618], [5.032, 1.396, 16.449], [7.727, 1.282, 24.564], [0.805, 6.531, 18.952], [4.226, 1.281, 24.559], [2.477, 4.05, 22.801], [9.477, 1.328, 22.608], [5.978, 7.826, 24.188], [9.476, 7.826, 24.188], [10.335, 5.694, 14.248], [0.048, 4.953, 16.586], [1.933, 2.064, 17.859], [9.199, 0.974, 18.945], [7.716, 5.271, 13.61], [2.79, 2.344, 14.114], [0.741, 1.105, 15.348], [8.968, 9.244, 12.05], [3.376, 9.471, 18.229], [2.294, 1.062, 16.728], [7.879, 0.561, 17.149], [3.499, 8.232, 15.852], [1.907, 7.86, 17.807], [0.57, 2.581, 17.252], [4.678, 2.055, 14.536], [3.03, 3.088, 18.028], [7.122, 4.603, 14.894], [3.099, 9.187, 14.673], [10.378, 6.197, 15.75], [1.061, 7.13, 15.986], [3.25, 8.483, 13.281], [3.334, 6.4, 18.284], [6.752, 9.927, 16.023], [4.178, 10.274, 14.84], [8.642, 9.27, 17.813], [6.188, 3.49, 14.391]]}, "structure_after_r2SCAN": {"cell_angstrom": [10.5, 10.5, 30.0], "elements": "Si Si Si Si O Si O O O O O O O O Si O Si O O O O Si Si O Si O Si Si O Si O Si O O Si O O Si Si O Si O O O Si O Si O O O O O O O O Si O O O Si O O O O O O Si O O O Si O O O O Hf Hf Hf O O Hf O Hf O Hf O O Hf O O Hf Hf O O Hf Hf O O Hf Hf O O O O Hf O O Hf O Hf O O Hf O O O O O O O Hf O O O O Hf Hf O O O O O Hf Hf O O O O O O O O Hf Hf O O P O O O Zr O O O Zr O Zr O Zr O P P P O O O O O O O", "tags": "10110101010010101001100110010000001010010001110011011111001011010101111012222222211112211112212111111122111221212121221211121121221112221212222211111111111111111111111111", "positions_angstrom": [[5.332, 1.125, 11.222], [0.029, 0.477, 6.373], [1.758, 2.228, 12.793], [1.288, 1.214, 10.029], [0.359, 4.674, 5.734], [9.378, 2.692, 11.06], [9.82, 3.483, 7.756], [8.984, 1.296, 11.725], [0.684, 6.24, 7.944], [1.625, 9.477, 14.59], [0.181, 1.954, 5.722], [3.672, 9.9, 8.026], [10.094, 7.625, 10.039], [10.15, 7.222, 5.745], [4.661, 3.807, 9.661], [7.643, 7.976, 5.823], [10.315, 6.178, 9.295], [6.54, 6.491, 7.621], [8.519, 3.264, 5.453], [4.581, 0.02, 10.304], [0.88, 8.169, 12.174], [5.299, 6.483, 8.633], [2.772, 0.63, 7.424], [1.756, 3.79, 12.333], [8.216, -0.052, 11.305], [7.267, 3.893, 7.676], [9.726, 9.904, 8.894], [2.05, 4.819, 11.11], [4.418, 3.445, 8.125], [9.18, 8.419, 6.25], [9.658, 9.838, 5.574], [4.358, 3.107, 6.554], [4.987, 6.878, 5.542], [2.139, 1.494, 8.652], [9.271, 5.191, 13.0], [1.559, 10.446, 6.582], [6.692, 0.3, 11.59], [0.732, 6.16, 6.314], [6.57, 6.749, 6.033], [5.138, 7.992, 9.281], [3.713, 6.039, 6.205], [9.44, 8.628, 7.869], [3.912, 6.239, 7.809], [5.401, 2.554, 10.392], [4.088, 9.231, 9.483], [2.64, 6.231, 11.655], [8.556, 4.02, 8.63], [9.779, 0.637, 7.818], [4.696, 1.476, 12.632], [9.231, 6.553, 12.171], [2.232, 6.563, 5.812], [0.24, 2.435, 10.223], [5.452, 5.256, 9.707], [9.46, 0.597, 15.906], [8.293, 3.174, 9.964], [9.882, 7.917, 11.634], [7.074, 5.351, 5.382], [8.817, 5.601, 8.954], [9.514, 3.863, 12.151], [9.993, 3.36, 6.145], [0.689, 5.227, 10.302], [2.093, 1.283, 11.464], [3.708, 4.437, 5.857], [0.53, 10.248, 9.843], [3.584, 1.677, 6.466], [0.402, 1.667, 13.5], [7.146, 3.866, 6.051], [3.174, 4.073, 10.246], [2.885, 8.582, 10.412], [8.376, 10.106, 9.735], [2.401, 7.822, 11.757], [5.812, 2.971, 5.821], [9.225, 6.45, 15.948], [0.759, 5.741, 24.409], [7.762, 5.741, 24.402], [4.262, 9.622, 22.931], [6.011, 1.787, 24.032], [7.761, 9.624, 22.933], [6.011, 3.257, 22.639], [9.514, 5.786, 22.446], [9.51, 1.786, 24.038], [4.313, -0.737, 20.753], [6.064, 0.175, 20.329], [7.503, 1.987, 17.505], [9.301, 3.038, 17.3], [6.013, 5.785, 22.446], [9.512, 3.258, 22.648], [4.994, 5.216, 17.135], [8.637, 4.8, 18.054], [2.535, 7.396, 20.086], [9.267, 1.351, 20.47], [7.762, 4.372, 22.929], [7.757, 2.934, 24.459], [1.847, 0.691, 19.051], [0.762, 4.374, 22.934], [5.399, 2.135, 17.728], [4.245, 4.466, 20.779], [7.432, 1.867, 20.625], [7.989, 6.708, 17.564], [2.485, 5.461, 20.21], [0.848, 4.463, 20.878], [6.036, 6.856, 17.635], [2.508, 0.538, 22.449], [2.51, 8.51, 22.648], [9.634, 5.048, 19.924], [0.555, 9.638, 20.798], [4.676, 3.42, 16.151], [0.759, 9.624, 22.935], [6.013, 0.534, 22.449], [4.844, 9.466, 16.641], [2.508, 5.788, 22.451], [6.585, 5.2, 15.722], [4.261, 4.373, 22.93], [5.158, 1.903, 19.764], [4.263, 5.739, 24.404], [8.348, 3.438, 15.43], [9.51, 8.509, 22.643], [4.262, 2.932, 24.457], [5.862, 4.061, 18.456], [6.012, 8.506, 22.642], [6.048, 3.61, 20.422], [7.807, 4.488, 20.788], [8.835, 6.925, 19.514], [0.761, 0.492, 24.409], [5.953, -0.096, 18.283], [9.585, 8.829, 19.542], [2.511, 1.786, 24.035], [9.764, 2.948, 19.352], [7.76, 8.183, 24.459], [0.758, 8.184, 24.46], [7.874, -0.777, 20.74], [0.788, 8.617, 18.458], [2.473, 9.387, 19.915], [2.51, 7.037, 24.036], [4.262, 8.181, 24.458], [0.762, 2.934, 24.462], [5.345, 0.917, 16.117], [7.762, 0.492, 24.408], [0.849, 5.851, 18.836], [4.26, 0.49, 24.404], [2.511, 3.259, 22.646], [9.511, 0.537, 22.452], [6.012, 7.035, 24.032], [9.51, 7.036, 24.032], [10.47, 5.374, 14.092], [0.137, 4.332, 16.33], [2.132, 1.447, 17.769], [9.206, 0.279, 18.819], [7.791, 5.094, 13.633], [2.646, 2.099, 14.175], [0.822, 0.812, 15.245], [8.901, 9.148, 12.024], [3.441, 8.852, 18.118], [2.523, 0.501, 16.594], [7.913, -0.092, 17.025], [3.478, 7.989, 15.625], [2.013, 7.235, 17.74], [0.803, 2.021, 17.135], [4.638, 1.972, 14.555], [3.231, 2.443, 18.008], [7.213, 4.182, 14.765], [3.056, 8.941, 14.471], [10.507, 5.67, 15.638], [1.215, 6.55, 15.923], [3.267, 8.279, 13.082], [3.366, 5.69, 18.167], [6.664, 9.162, 16.037], [4.097, 10.053, 14.624], [8.615, 8.626, 17.71], [6.243, 3.236, 14.067]]}, "run_times": ["melt and quench of 2 cells with the learned potential PET-MAD, 64 runs (170 atoms): 2,089 to 5,265 s each on 4 vCPUs (AMD EPYC, Intel Xeon).", "r²SCAN relaxation, 128 runs (170 atoms): 126 to 1,198 s each on 16 vCPUs (AMD EPYC, Intel Xeon).", "HSE06 single point, 4 runs (170 atoms): 763 to 935 s each on 16 vCPUs (Intel Xeon)."]}